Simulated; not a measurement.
{"formula": "Cs2NaInI4", "space_group": "P2/m", "property": "spin–orbit splittings at the band edges", "method": {"name": "r²SCAN with spin–orbit coupling", "program": "dft", "known_error": "In our tests on 11 semiconductors with no atom heavier than tellurium, r²SCAN's split-off energies were typically 5% under the measured ones (in Carrier and Wei, arXiv:cond-mat/0403409), while its gaps are usually too narrow, and its spin splittings have had only one test against measurement (Sakano et al., arXiv:1205.3005)."}, "notes": ["The bands, and so the gap, were made self-consistent with spin–orbit coupling, with no atom moved.", "The crystal has an inversion, which with time reversal keeps every level twofold, so no band's spins are split.", "Coordinates of k are in the reciprocal axes of the conventional cell.", "The remaining notes are on the crystal's structure and ground state.", "The gap of a halide in r²SCAN+rVV10 is typically 25 to 35% too narrow, by our tests."], "values": {"r²SCAN_gap_without_the_coupling_eV": 2.97, "r²SCAN_gap_with_the_coupling_eV": 2.91, "valence_top_at": "zone-boundary point k = (0, 0.5, 0.5)", "conduction_bottom_at": "zone-boundary point k = (0, 0, 0.5)", "valence_spin_splitting_meV": 0, "valence_spin_splitting_coefficient_α_eV_Å": 0, "conduction_spin_splitting_meV": 0, "conduction_spin_splitting_coefficient_α_eV_Å": 0}, "structure": {"cell": {"a": 8.768, "b": 4.995, "c": 8.874, "beta": 108.63}, "sites": [["Cs", "1a", 0, 0, 0], ["Cs", "1e", 0.5, 0.5, 0], ["Na", "1f", 0, 0.5, 0.5], ["In", "1g", 0.5, 0, 0.5], ["I", "2m", 0.2254, 0, 0.708], ["I", "2n", 0.2492, 0.5, 0.2873]], "relaxed_in": "r²SCAN+rVV10", "starting_structure": "a calculated one from the Alexandria database"}, "ground_state": {"method": "r²SCAN+rVV10", "program": "dft", "energy_above_hull_meV_per_atom": 67, "magnetic_order": "none"}, "notes_on_the_results": {"notes": ["Without the coupling, neither edge is a threefold level that lies clear of the other bands, so no split-off energy is given."]}, "run_times": {"this_property": ["r²SCAN single point, 2 runs (8 atoms): 21 s (32 k-points) and 24 s (120 k-points) on 4 vCPUs (Intel Xeon).", "r²SCAN single point with band energies, 3 runs (8 atoms, 32 k-points): from 13 s (bands at 10 k-points) to 50 s (bands at 69 k-points) on 4 vCPUs (Intel Xeon), summing to 83 s.", "r²SCAN+SOC single point with band energies (8 atoms, 32 k-points, with a search for the band edges over many further k-points): 20 s on 16 vCPUs (Intel Xeon).", "Together these used 14 vCPU-minutes."]}}